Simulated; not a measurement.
{"formula": "SrSe2", "space_group": "C2/c", "property": "refractive index and optical absorption", "method": {"name": "r²SCAN+rVV10 by independent particles, moved to HSE06's gap, without excitons, local fields, phonons or spin–orbit coupling", "program": "dft", "known_error": "In our tests on 54 crystals with direct gaps over 1.2 eV, it missed the refractive index measured below the gap by 3% on average, while Abbe numbers were about a quarter too high, and absorption near the edge was often only half the measured."}, "notes": ["Local fields, which are strong in a molecule or a molecular ion, would lower the index most along its bonds, and can halve the birefringence.", "The onsets share the error of HSE06's gap. In our tests on 150 semiconductors to which it gave 1 to 4 eV, HSE06 missed the measured gap by 0.3 eV on average, and was up to about 1 eV too narrow in ionic ones.", "Coordinates of k are in the reciprocal axes of the conventional cell."], "caution": "The crystal's structure or ground state is in some doubt; see the notes after the results.", "structure": {"cell": {"a": 9.568, "b": 4.716, "c": 8.766, "beta": 119.12}, "sites": [["Sr", "4e", 0, 0.1253, 0.25], ["Se", "8f", 0.156, 0.3774, 0.0311]], "relaxed_in": "r²SCAN+rVV10", "starting_structure": "a calculated one from the Alexandria database"}, "values": {"refractive_index_at_long_wavelengths": 2.71, "electronic_permittivity": 7.65, "refractive_index_at_589_nm": 3.73, "refractive_index_at_589_nm_by_polarisation": {"perpendicular to the ab plane": 2.22, "along b": 3.35, "along a": 5.62}, "birefringence_at_long_wavelengths": 1.355, "birefringence_at_589_nm": 3.401, "abbe_number": null, "onset_of_direct_absorption_at_1_per_μm_eV": 1.82, "onset_above_band_gap_eV": 0.38, "onset_of_direct_absorption_at_10_per_μm_eV": 2.02, "direct_absorption_at_589_nm_per_μm": 22, "efficiency_of_an_ideal_solar_cell_0.5_μm_thick_by_direct_absorption_percent": 22.5}, "ground_state": {"method": "r²SCAN+rVV10", "program": "dft", "energy_above_hull_meV_per_atom": 33, "magnetic_order": "none"}, "notes_on_the_results": {"notes": ["Every transition is moved up by 0.60 eV, which makes the least direct gap 1.49 eV, as in HSE06. The band gap in HSE06 is 1.44 eV, and without phonons nothing is absorbed between the two.", "The transition across r²SCAN+rVV10's least direct gap, at the zone-boundary point k = (0.5, 0.5, −0.5), is weak: its Kane energy 2|p|²/m is 0.02 eV, as a mean over polarisations. The first transition at that point whose mean Kane energy is 1 eV or more lies 0.88 eV higher.", "Direct absorption that is under 1 per μm, but can still matter in a thick piece, begins at the least direct gap of 1.49 eV.", "Some polarisation reaches 1 per μm at 1.79 eV, and at 2.02 eV all of them do, a spread of 0.23 eV. The first polarisation lies at 8° from a and the last perpendicular to the ab plane, 84° apart.", "Up to 8 eV, the mean ε₂, smoothed by 0.1 eV, has peaks of 14 at 2.3 eV, 7.4 at 4.5 eV and 6.9 at 6.6 eV.", "Light of 589 nm lies above the direct gap, so the index there is the real part of a complex one, which we haven't tested and which can change fast with the wavelength. The mean index doesn't rise from 656 nm to 486, where it is 3.51 and 2.07, so it has no Abbe number.", "The mean indices, the absorption, its onsets and the efficiency are from n and k averaged over the three principal polarisations, whose permittivities are the eigenvalues of the complex tensor. The electronic permittivity is the mean of those eigenvalues in the static limit, and so needn't be the mean index squared. At 589 nm the three polarisations have indices of 2.22, 3.35 and 5.62, and coefficients 4πk/λ of 1.2, 22 and 44 per μm. The onsets that are given for single polarisations are for linear ones, which needn't be these. Where the polarisations differ much, a real film or powder can be far from their mean, depending on its grains' size and orientation.", "Sunlight (AM1.5G) offers 31.3 mA/cm² above the band gap of 1.44 eV, of which a film 500 nm thick on a mirror, with no reflection at its front, absorbs 21.6 by direct transitions. With only the radiative loss of a perfect absorber with that gap, a film's efficiency would be 22.5%.", "The remaining notes are on the crystal's structure and ground state.", "Another structure of this formula, one built by analogy in space group I4/mcm, lies 27 meV per atom below the crystal.", "At its size, the gap in r²SCAN+rVV10 is typically 20 to 40% too narrow, by our tests, and can be under half the real one."]}, "run_times": {"this_property": ["HSE06 single point with band energies (6 atoms, 108 k-points, bands at 5 k-points): 19 s on 16 vCPUs (AMD EPYC).", "r²SCAN+rVV10 single point with independent-particle optics (6 atoms, 200 k-points, 100-point k-mesh for the optics, 84 bands, k·p interpolation between the k-points): 53 s on 4 vCPUs (AMD EPYC).", "r²SCAN+rVV10 single point with independent-particle optics (6 atoms, 200 k-points, 1 k-point for the optics, 21 empty bands): 20 s on 4 vCPUs (AMD EPYC).", "Together these used 9.9 vCPU-minutes."]}}